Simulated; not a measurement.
{"formula": "V5Fe6Sn", "space_group": "Immm", "property": "plasma frequency and Fermi velocity", "method": {"name": "r²SCAN", "program": "The DFT code and BoltzTraP2 26.3.1", "known_error": "In our tests on 28 metals, its plasma frequencies missed the measured ones by 13% in the median and were mostly too high, most of all in the magnets Fe and FeSn, at 1.7 and 2.6 times the measured."}, "notes": ["BoltzTraP2 interpolated the bands from 4232 irreducible k-points. The sums over the Fermi surface are at 300 K, without spin–orbit coupling. The plasma frequency is Drude's, unscreened. All electrons are taken to have one mean free path λ, which isn't calculated. Correlations that make electrons heavier are left out.", "These are the figures of the magnetic order that is given, and can change much with that order.", "The remaining notes are on the crystal's structure and ground state.", "r²SCAN puts the magnetic metals Cr, Fe and Co too low in energy beside many of their compounds, so one that has been made can seem unstable, most of all where that element is among its competing phases.", "r²SCAN can give a metal moments that are too large, or that the real one lacks, and can choose the wrong order."], "structure": {"cell": {"a": 4.206, "b": 5.986, "c": 12.569}, "sites": [["V", "2a", 0, 0, 0], ["V", "4i", 0, 0, 0.334], ["V", "4j", 0.5, 0, 0.1679], ["Fe", "4h", 0, 0.2752, 0.5], ["Fe", "8l", 0, 0.2371, 0.1748], ["Sn", "2d", 0.5, 0, 0.5]], "relaxed_in": "r²SCAN", "starting_structure": "a calculated one from the Alexandria database"}, "values": {"plasma_frequency_eV": 2.76, "rms_fermi_velocity_1e5_m_per_s": 2.39, "resistivity_times_mean_free_path_1e-16_ohm_m2": 17.7, "lowest_plasma_frequency_eV": 1.96, "highest_plasma_frequency_eV": 3.09, "resistivity_times_mean_free_path_along_best_axis_1e-16_ohm_m2": 13.4, "resistivity_times_mean_free_path_along_worst_axis_1e-16_ohm_m2": 32.2, "spin_polarisation_of_current_percent": 24}, "ground_state": {"method": "r²SCAN", "program": "dft", "energy_above_hull_meV_per_atom": 118, "magnetic_order": "ferrimagnetic"}, "notes_on_the_results": {"notes": ["The plasma frequency is 3.09 eV along b, 3.08 along a and 1.96 along c, with a root mean square of 2.76.", "The resistivity times λ is 13.4 × 10⁻¹⁶ Ω m² along a, 15.6 along b and 32.2 along c, with a harmonic mean of 17.7.", "The mean plasma frequency is 2.18 eV for the majority spin and 1.70 eV for the minority spin, which add in squares. In these sums the two spins have 0.29 and 0.38 states per eV and atom, with root-mean-square velocities of 2.85 and 1.97 × 10⁵ m/s. With one relaxation time, the current's spin polarisation is 24%, in favour of the majority spin."]}, "run_times": {"this_property": ["r²SCAN single point with band energies, 22 runs (12 atoms, 540 k-points, spin-polarised): from 27 s (bands at 424 k-points) to 2.0 min (bands at 378 k-points) on 16 vCPUs, summing to 16 min.", "BoltzTraP2, band interpolation and Boltzmann transport, 4 runs (12 atoms): from 5 s (17 bands, 93 irreducible k-points) to 17 s (18 bands, 1,513 irreducible k-points) on 4 vCPUs (AMD EPYC), summing to 35 s.", "BoltzTraP2, band interpolation and Boltzmann transport (12 atoms, 18 bands, 4,232 irreducible k-points): 61 s on 32 vCPUs (Intel Xeon).", "Together these used 4.9 vCPU-hours."]}}